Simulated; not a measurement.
{"film": "amorphous In–Ga oxide (In:Ga = 2:1)", "defect": "one H in an oxygen vacancy", "method": "Plane-wave PAW DFT in VASP 6.6.1, with the potentials In_d, Ga_d_GW, Zn, O and H, at 450 eV, in a periodic amorphous cell of about 72 metal atoms, made self-consistent at the one k-point (¼, ¼, ¼). Each run begins with a rough one in PBEsol, which in a charged cell gives a BRMIX warning, as it starts from neutral atoms. Every run is a single point at a structure that r²SCAN relaxed in our DFT code, in a cell that a learned potential had quenched. A defect's structure is a minimum from a search about one site. It needn't be the lowest there, nor its charge the stable one. The cell has one defect for about 100 O, and a uniform background cancels any charge. Its O are matched to the perfect film's by the least movement, which also names any vacant site, and a distance from the defect is from the nearest of that site and its H. r²SCAN and LAK are meta-GGAs, and HSE06 is a screened hybrid. A shift is a core electron's binding energy, as XPS sees it, less its element's mean in the perfect cell. An initial-state shift has no hole, and is that of the depth of r²SCAN's 1s level, for the metals too. A shift with the hole comes from the cost in total energy of taking an electron from one atom's O 1s, In 3d, Ga 2p or Zn 2p shell and out of the cell, while the valence electrons relax, without spin, and the atoms and the other core electrons are held. That cost less the 1s level's depth is set against its mean over eight O, or two atoms of that metal, drawn at random from the perfect cell, and the difference is added to the initial-state shift. A defect's cell is aligned with the perfect one on the levels of the half of the atoms that lie furthest from the defect. The atoms described are any hydroxyl's O, the nearest metal to any H on metal and, where electrons are trapped, the nearby metal or pair of metals whose spheres gain most s electrons in r²SCAN. Beside an H, those must also match the metals that hold the electrons in our DFT code. If that leaves no O or no metal, the most changed one is added, which is that within 4 Å whose 1s level the defect moves most, up or down. In, Ga and Zn count as bonded to O within 2.65, 2.35 and 2.5 Å, and to H within 2.45, 2.2 and 2.25, and H to O within 1.3.", "film's_making": "The film is modelled by 8 cubic, periodic and stoichiometric cells of 180 atoms, with no surface and no hydrogen of their own. A learned potential cooled each from a melt, at 10 K/ps from 1,900 to 700 K, at no pressure. r²SCAN relaxed the cells to zero pressure, though a cube keeps a shear stress of about 1 GPa, and aged them: it put a vacancy (neutral, and +2) or a proton at each O, or a hydride beside each metal atom, relaxed, undid that and relaxed again, and kept any form that was over 0.04 eV lower with no O–O or metal–metal bond. A wider search can still find lower ones. A sputtered or ALD film isn't made so, and its structure may differ.", "known_errors": "An initial-state shift can have the wrong sign beside a defect: in our first 450 or so defects, r²SCAN's hole added 0.4 to 1.0 eV at a hydroxyl, and took 0.3 to 1.0 eV from a metal with trapped electrons, 0.2 ± 0.1 from a hydride's metal and 0.1 ± 0.2 from an O beside a vacancy. Beside a charged defect that was alone, with no free carriers, the shifts would be roughly 0.2 eV higher for each positive charge and lower for each negative one, which can be 100% of them, and that isn't added. The few drawn atoms leave the zero of the shifts with a hole unsure by about 0.04 eV, or 8% of a shift of 0.5 eV. In five defects' cells, a cutoff of 600 eV or four k-points moved r²SCAN's shifts by at most 0.01 eV, or 2% of their mean size. Between gases, such shifts were within about 5% of those of PySCF with all electrons, though each metal had only two or three gases. No larger cell was tried, and no second code has repeated a film.", "lab_check": "Against hydroxyls' measured O 1s shifts in eight crystalline hydroxides and oxyhydroxides, r²SCAN's were 14% (0.16 eV) off on average, mostly too small, which passes our bar of 25%. LAK's and HSE06's were 12% off. In amorphous InGaZnO₄, ZnGa₂O₄ and ZnAl₂O₄, seven separations of O 1s from a metal's line, less the same in that metal's own oxide, were 92% (0.23 eV) off in r²SCAN, which misses that bar, though the sources themselves scatter by 0.1 to 0.3 eV. The shifts of metal–metal bonds in GaSe and InSe had the right sign and were 33% too small, but are too few for a test. No shift at a vacancy or a hydride was checked.", "series": "XPS shifts: single H atoms in oxygen vacancies in amorphous In–Ga oxide (In:Ga = 2:1)", "cell": {"name": "cell 6, site 78", "atoms_with_no_defect": "In48 Ga24 O108", "side_Å": 13.28, "film's_density_g/cm³": 6.44}, "charge": "−1", "hydrogen_is": "H on metal", "metals_about_the_vacant_site_in_the_perfect_film": "In4", "atoms_within_4_Å_of_the_defect_or_described_below,_by_their_numbers_in_this_cell,_xyz_in_Å": "the vacant site: -0.29 -0.70 -0.53; H 179: 0.00 0.00 0.00; In 9: -1.46 1.08 -0.49; In 15: 1.65 0.69 -1.04; In 24: 0.47 -2.53 -1.50; In 13: -1.56 -1.68 1.18; O 112: 2.40 -0.08 0.87; O 133: -0.04 -2.97 0.64; O 115: -0.19 -0.25 2.56; O 153: -0.21 1.54 -2.12; Ga 50: -1.97 -1.24 -2.53; O 130: 1.90 -1.07 -2.09; O 108: -0.84 2.59 0.98; O 100: -2.66 0.14 1.18; Ga 49: 1.57 0.35 2.46; O 131: -2.98 0.04 -1.59; O 97: 2.05 2.68 -0.43; In 5: -1.60 1.40 2.77; O 166: -3.07 -2.92 0.44; O 159: -1.47 -0.45 -4.11; O 93: 2.19 -3.64 -0.42; O 81: 1.99 2.22 2.47; Ga 57: 1.81 -3.32 1.44; O 76: 1.70 -2.05 2.84; In 12: 0.16 0.93 -4.13; O 106: -2.59 2.89 -0.97", "about_this_form": ["A wider search in r²SCAN has since found a lower form at this site and charge.", "In r²SCAN this form's highest filled level lies over the conduction edge or within 0.3 eV of it, so in a larger cell the band may take its electrons.", "Its H is bonded as at charge +1, and metals nearby trap the two further electrons. Except in Ga-rich films with no In, such forms nearly always lie over their site's form at +1 in HSE06, even with the Fermi level at the conduction edge."], "atoms": [{"line": "O 1s of atom 133", "is": "the most changed O within 4 Å", "neighbours_(and_how_many_O_each_metal_has)": "Ga at 2.04 Å (5 O), In at 2.07 Å (5 O), In at 2.24 Å (4 O), In at 2.27 Å (5 O)", "from_the_defect_Å": 2.57, "in_the_perfect_film": "Ga at 2.08 Å (5 O), In at 2.12 Å (6 O), In at 2.16 Å (5 O), In at 2.17 Å (5 O)", "moved_from_there_Å": 0.2, "initial-state_shift_in_r²SCAN_eV": 0.3, "of_which_the_change_from_the_perfect_film_eV": 0.21, "shift_with_the_hole_eV": {"r²SCAN": -0.04, "LAK": -0.08, "HSE06": -0.09}}, {"line": "In 3d of atom 9", "is": "the nearest metal to an H on metal", "neighbours": "O at 2.11, 2.15, 2.19, 2.19 and 2.26 Å; H at 1.88 Å; nearest metal Ga at 3.05 Å", "from_the_defect_Å": 1.88, "in_the_perfect_film": "O at 2.09, 2.15, 2.16, 2.20, 2.22 and 2.28 Å; nearest metal Ga at 3.13 Å", "moved_from_there_Å": 0.27, "initial-state_shift_in_r²SCAN_eV": -0.12, "of_which_the_change_from_the_perfect_film_eV": 0.17, "shift_with_the_hole_eV": {"r²SCAN": -0.31, "LAK": -0.33, "HSE06": -0.36}}, {"line": "In 3d of atom 24", "is": "a metal with a share of the trapped electrons", "neighbours": "O at 2.09, 2.13, 2.24 and 2.31 Å; nearest metal Ga at 2.95 Å", "from_the_defect_Å": 2.21, "in_the_perfect_film": "O at 2.06, 2.08, 2.16, 2.16 and 2.25 Å; nearest metal Ga at 3.15 Å", "moved_from_there_Å": 0.38, "s_electrons_gained_in_r²SCAN": 0.1, "initial-state_shift_in_r²SCAN_eV": 0.01, "of_which_the_change_from_the_perfect_film_eV": -0.01, "shift_with_the_hole_eV": {"r²SCAN": -0.73, "LAK": -0.76, "HSE06": -0.82}}, {"line": "Ga 2p of atom 50", "is": "a metal with a share of the trapped electrons", "neighbours": "O at 1.83, 1.88 and 1.90 Å; nearest metal In at 2.95 Å", "from_the_defect_Å": 2.68, "in_the_perfect_film": "O at 1.83, 1.84, 1.87 and 1.90 Å; nearest metal In at 3.31 Å", "moved_from_there_Å": 1.14, "s_electrons_gained_in_r²SCAN": 0.08, "initial-state_shift_in_r²SCAN_eV": -0.18, "of_which_the_change_from_the_perfect_film_eV": 0.14, "shift_with_the_hole_eV": {"r²SCAN": -0.91, "LAK": -1.01, "HSE06": -0.98}}], "other_atoms_within_4_Å": {"columns": "the atom (and its neighbours), its distance from the defect in Å, its initial-state shift in r²SCAN, and the change in that from the perfect film, in eV", "rows": ["In 15 (5 O and 1 H, was 6 O) 2.07 0.22 0.08", "In 13 (5 O, was 6 O) 2.34 0.58 0.51", "O 112 (InGa2) 2.55 0.17 0.04", "O 115 (In2Ga2) 2.58 0.40 0.00", "O 153 (In4) 2.63 -0.35 -0.08", "O 130 (In2Ga) 2.71 -0.21 0.10", "O 108 (In3Ga) 2.89 -0.16 0.05", "O 100 (In4) 2.91 0.60 0.19", "Ga 49 (4 O) 2.94 0.27 0.06", "O 131 (In2Ga) 2.99 -0.29 -0.09", "O 97 (In4) 3.40 0.04 -0.01", "In 5 (6 O) 3.49 -0.21 0.07", "O 166 (In2Ga) 3.70 0.15 0.17", "O 159 (In2Ga) 3.78 -0.65 -0.10", "O 93 (InGa2) 3.85 -0.28 -0.04", "O 81 (In2Ga2) 3.87 0.17 0.01", "Ga 57 (5 O) 3.89 -0.05 0.06", "O 76 (InGa2) 3.89 0.43 0.00", "In 12 (6 O) 3.98 -0.14 -0.07", "O 106 (In3Ga) 4.00 0.17 0.01"]}, "initial-state_shifts_in_r²SCAN_of_the_cell's_107_O": {"mean_change_from_the_perfect_film_of_the_15_within_4_Å_eV": 0.03, "greatest_eV": {"here": 0.8, "at_the_same_sites_in_the_perfect_film": 0.8}, "number_over_+0.8_eV": {"here": 0, "at_the_same_sites_in_the_perfect_film": 0}}, "rough_addition_to_the_shifts_beside_the_defect_if_it_were_alone,_with_no_background_or_free_carriers,_as_a_point_charge_in_the_film's_calculated_static_permittivity_eV": -0.17, "mean_seconds_for_one_hole_on_16_vCPUs,_with_the_last_two_starting_from_r²SCAN's_orbitals": {"the start in PBEsol": 295, "r²SCAN": 466, "LAK": 690, "HSE06": 2672}, "run_times": ["r²SCAN ground state, with core levels and field gradients, in VASP, 2 runs (180 atoms): 545 to 693 s each on 16 vCPUs (AMD EPYC, Intel Xeon).", "single points with a core hole in r²SCAN, then LAK, then HSE06, in VASP, 4 runs (180 atoms): 3,277 to 5,383 s each on 16 vCPUs (AMD EPYC, Intel Xeon).", "LAK ground state, with core levels and field gradients, in VASP (180 atoms): 948 s on 16 vCPUs (AMD EPYC).", "HSE06 ground state, with core levels and field gradients, in VASP (180 atoms): 3,216 s on 16 vCPUs (AMD EPYC)."]}